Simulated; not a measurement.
{"material": "amorphous SiO₂/largely crystalline HfO₂ with an oxide layer of 75% Ga and 25% Eu", "family": "dipole layers between amorphous silica and largely crystalline hafnia", "design": {"dopant": "Eu", "codopant": "Ga", "share": 75}, "added_cations_1e14_per_cm2": {"Eu": 1.81, "Ga": 5.44}, "method": "Learned potentials made this structure. NEP89 quenched the two films, and PET-MAD relaxed them, and then, with every mass set to 25 u, melted the middle of the stack at 5000 K, held it at 3200 K for 4.5 ps, cooled it to 1400 K in 9 ps and then to 100 K, and relaxed it. r²SCAN in VASP at 420 eV (PAW, Γ point, dipole correction) then relaxed it for up to 12 steps, towards 0.12 eV/Å. Atoms tagged 0 stayed where the potentials put them, and those tagged 2 moved as one body. A threshold shift is the vacuum step of a blank, which is the same stack with a layer of HfO₂, less this stack's. The learned potential is poor for open 4f shells, so it melted Y in place of Eu, and only the DFT relaxation tells the two apart. There Eu is trivalent, with its 4f electrons held in the core, so their levels are left out of the gap. Our DFT code has no PAW file of Eu, Gd or Yb with 4f in the core, so VASP calculated these cells. The undoped ones are our DFT code's.", "check_against_measurements": "This method missed its check: for six elements, differences between mean shifts were 0.32 V off, where 0.25 was allowed and predicting no change gives 0.44. That supports a large change's direction, and not its size. The other quantities are unchecked. No measured shift was compared for Eu. No measured shift was compared for Ga.", "limits": "There is no silicon channel, gate metal or fixed charge, and the layer was put at the interface by hand. The potentials have no explicit long-range electrostatics. PET-MAD's energies favour large dipoles more than r²SCAN's do, so it probably exaggerates differences between layers. The slab's free faces can set its gap. The melt's height is fixed by an assumed volume for each oxide, which the added thickness mostly repeats.", "note": "This is one small glass. Its step scatters from glass to glass by 0.6 to 1.2 V, depending on the layer, so only the mean of many is a prediction. A state's shares are of its weight inside VASP's PAW spheres, and another division would give other shares.", "zero_of_the_shifts": "The blank only adds HfO₂ to HfO₂, which should shift nothing, yet its vacuum step lies 0.26 ± 0.05 V from that of the stack with no layer, for an unknown cause. So the zero of these shifts is unsure by about that much, and those from the blank were mostly more negative than the measured ones. This layer's mean shift is negative from the blank and positive from the stack with no layer, so the calculation doesn't show which way it moves a threshold.", "threshold_shift_of_all_cells_V": {"mean": -0.096, "standard_error": 0.076, "cells": 128, "mean_from_the_stack_with_no_layer": 0.169}, "r2SCAN": {"vacuum_step_hafnia_less_silica_eV": -2.61, "slab_gap_eV": 3.431, "highest_filled_state_shares": {"O": 0.91, "Si": 0.0, "Hf": 0.01, "Eu": 0.08, "Ga": 0.0}, "lowest_empty_state_shares": {"O": 0.15, "Si": 0.0, "Hf": 0.84, "Eu": 0.0, "Ga": 0.01}, "threshold_shift_V": 0.785, "largest_force_left_eV_per_angstrom": 0.885, "dopants": {"Eu": {"effective_coordination_number": 6.39, "oxygen_bond_angstrom": 2.329, "share_of_its_oxygens_on_Si": 0.21, "share_of_its_oxygens_on_Hf": 0.79}, "Ga": {"effective_coordination_number": 3.74, "oxygen_bond_angstrom": 1.844, "share_of_its_oxygens_on_Si": 0.4, "share_of_its_oxygens_on_Hf": 0.65}}, "Si_O_Si_bridges": 42, "oxygens_on_one_Si": 12, "O_O_bonds": 0}, "structure_from_the_learned_potentials": {"cell_angstrom": [10.5, 10.5, 29.0], "elements": "O Si O O O O O O Si Si O O O Si O O O Si O O Si O O O Si Si O Si Si Si Si O O O O O O Si Si O Si O Si O O O O O Si Si O O O Si O O O Si O O Si O Si O O Si Si O O O O O Hf O O O Hf O O O O O O O O O Hf O Hf O O O O O O O Hf O O O O O Hf O Hf O O O Hf O Hf Hf Hf O O O Hf O Hf Hf O O O Hf Hf O Hf O Hf O O Hf O O O Hf O Hf Hf Hf O Hf O O O Eu O O Ga Ga O O O Ga O O O Eu O Ga O O Ga Ga", "tags": "11000011000111110101000110110001100010001001010111000100100101010110100021211122221122221212212211122111121222221212111121122122212211111212211111111111111111111111", "positions_angstrom": [[0.375, 5.604, 13.987], [0.727, 1.254, 9.441], [7.84, 9.416, 5.836], [8.157, 5.403, 7.625], [1.144, 0.239, 6.083], [3.814, 4.537, 5.823], [6.394, 8.707, 10.495], [6.687, 0.813, 9.87], [5.002, 1.686, 6.358], [2.759, 5.348, 6.786], [5.724, 2.92, 5.613], [3.831, 1.364, 12.089], [4.282, 10.171, 10.096], [3.134, 0.106, 11.176], [7.735, 4.313, 16.775], [8.299, 5.04, 14.21], [7.448, 3.324, 9.134], [9.472, 5.328, 13.161], [1.737, 1.59, 8.205], [3.394, 6.013, 13.077], [8.158, 5.497, 5.998], [0.932, 2.723, 5.885], [3.029, 6.828, 6.204], [9.459, 4.875, 9.934], [9.567, 8.18, 11.925], [9.995, 9.21, 8.888], [9.864, 8.556, 10.368], [10.453, 3.991, 10.879], [6.322, 9.556, 6.402], [4.019, 7.942, 6.82], [8.679, 4.283, 8.676], [5.137, 5.65, 10.194], [9.38, 6.578, 12.15], [1.177, 5.092, 6.685], [6.14, 9.698, 8.02], [0.122, 8.522, 5.84], [1.869, 9.547, 14.95], [4.744, 5.787, 8.682], [5.435, 4.437, 6.067], [9.903, 0.354, 8.938], [7.288, 5.174, 15.447], [5.652, 0.36, 5.742], [0.051, 3.935, 6.463], [2.723, 5.785, 15.846], [9.838, 3.474, 7.857], [5.177, 2.855, 10.319], [8.956, 8.503, 7.876], [1.751, 0.476, 10.441], [1.416, 9.74, 13.348], [6.241, 2.252, 9.251], [4.578, 7.365, 8.257], [5.369, 8.294, 5.988], [9.338, 4.465, 5.509], [6.605, 8.321, 12.078], [8.583, 6.984, 5.598], [2.973, 9.179, 6.73], [0.153, 2.513, 10.269], [1.333, 9.26, 6.687], [5.412, 1.902, 7.904], [1.353, 4.757, 11.117], [9.041, 8.372, 6.254], [5.644, 9.206, 13.029], [1.845, 1.586, 6.585], [8.143, 8.776, 12.396], [5.596, 4.886, 7.629], [5.044, 2.549, 11.888], [5.852, 9.931, 9.601], [3.397, 1.702, 6.176], [0.27, 8.688, 12.88], [3.217, 5.222, 8.369], [0.969, 8.95, 8.243], [6.674, 5.241, 5.368], [6.624, 7.875, 23.205], [7.667, 7.95, 18.263], [0.08, 6.136, 23.579], [4.668, 1.182, 17.757], [5.753, 7.987, 19.566], [10.154, 5.954, 16.948], [2.522, 9.632, 23.626], [5.327, 9.624, 23.575], [2.841, 4.377, 21.802], [0.121, 4.388, 21.615], [1.701, 7.887, 17.806], [9.301, 4.063, 18.857], [2.523, 6.127, 23.62], [8.096, 0.878, 21.814], [6.622, 0.875, 23.202], [7.768, 9.629, 23.632], [0.62, 4.566, 19.536], [0.127, 0.879, 21.618], [6.71, 2.588, 19.478], [0.072, 2.64, 23.569], [2.846, 0.877, 21.811], [1.38, 2.594, 19.563], [5.377, 7.869, 21.617], [8.099, 7.882, 21.821], [1.375, 9.644, 16.942], [4.386, 4.305, 18.061], [6.847, 5.81, 19.303], [5.37, 4.374, 21.609], [2.516, 2.631, 23.621], [1.974, 1.098, 17.013], [0.858, 4.835, 15.932], [6.779, 9.943, 19.374], [5.637, 4.274, 19.558], [0.129, 7.893, 21.626], [1.745, 4.365, 17.834], [8.093, 4.383, 21.809], [3.961, 6.126, 22.092], [7.764, 2.629, 23.62], [9.211, 6.132, 22.105], [1.373, 4.381, 23.199], [0.544, 8.015, 19.549], [5.376, 0.871, 21.614], [10.368, 3.082, 16.116], [5.326, 6.12, 23.571], [3.066, 2.65, 18.015], [7.538, 1.322, 17.004], [8.47, 6.004, 18.098], [8.921, 2.714, 17.399], [5.322, 2.627, 23.568], [4.402, 9.536, 20.018], [6.282, 6.787, 12.427], [1.379, 7.882, 23.209], [1.373, 0.881, 23.203], [4.409, 6.268, 20.003], [3.962, 9.628, 22.097], [7.768, 6.125, 23.63], [9.206, 2.632, 22.095], [7.488, 6.651, 16.096], [0.078, 9.64, 23.59], [3.957, 2.628, 22.091], [3.463, 3.087, 16.039], [9.625, 6.394, 19.782], [1.397, 9.925, 19.181], [5.5, 0.951, 19.571], [9.433, 9.368, 19.919], [6.619, 4.376, 23.197], [8.402, 10.008, 18.136], [9.215, 9.632, 22.109], [2.847, 7.88, 21.814], [3.869, 4.592, 14.775], [2.129, 3.697, 14.013], [1.657, 6.254, 19.808], [4.752, 0.89, 14.938], [3.188, 6.254, 18.089], [5.779, 4.921, 15.074], [9.672, 3.96, 12.314], [6.426, 7.964, 16.709], [5.508, 0.4, 13.383], [9.513, 1.233, 18.708], [1.056, 0.792, 13.32], [2.734, 9.526, 12.333], [0.564, 0.941, 19.695], [6.788, 9.647, 16.341], [9.963, 9.448, 17.014], [4.082, 2.551, 19.966], [2.383, 1.571, 14.834], [4.708, 3.925, 12.662], [1.835, 5.087, 12.799], [6.294, 1.804, 12.59], [4.937, 7.681, 17.716], [4.879, 5.733, 11.965], [5.849, 0.739, 16.4]]}, "structure_after_r2SCAN": {"cell_angstrom": [10.5, 10.5, 29.0], "elements": "O Si O O O O O O Si Si O O O Si O O O Si O O Si O O O Si Si O Si Si Si Si O O O O O O Si Si O Si O Si O O O O O Si Si O O O Si O O O Si O O Si O Si O O Si Si O O O O O Hf O O O Hf O O O O O O O O O Hf O Hf O O O O O O O Hf O O O O O Hf O Hf O O O Hf O Hf Hf Hf O O O Hf O Hf Hf O O O Hf Hf O Hf O Hf O O Hf O O O Hf O Hf Hf Hf O Hf O O O Eu O O Ga Ga O O O Ga O O O Eu O Ga O O Ga Ga", "tags": "11000011000111110101000110110001100010001001010111000100100101010110100021211122221122221212212211122111121222221212111121122122212211111212211111111111111111111111", "positions_angstrom": [[0.493, 5.746, 13.96], [0.726, 1.266, 9.442], [7.84, 9.416, 5.836], [8.157, 5.403, 7.625], [1.144, 0.239, 6.083], [3.814, 4.537, 5.823], [6.435, 8.7, 10.464], [6.781, 0.801, 9.818], [5.002, 1.686, 6.358], [2.759, 5.348, 6.786], [5.724, 2.92, 5.613], [3.789, 1.55, 12.065], [4.356, 10.278, 10.123], [3.185, 0.233, 11.166], [7.894, 4.791, 16.862], [8.423, 5.093, 14.24], [7.448, 3.324, 9.134], [9.576, 5.419, 13.168], [1.737, 1.59, 8.205], [3.592, 6.003, 12.885], [8.158, 5.497, 5.998], [0.932, 2.723, 5.885], [3.029, 6.828, 6.204], [9.457, 4.874, 9.947], [9.662, 8.296, 11.953], [9.995, 9.21, 8.888], [9.925, 8.59, 10.382], [10.484, 4.01, 10.882], [6.322, 9.556, 6.402], [4.019, 7.942, 6.82], [8.679, 4.283, 8.676], [5.259, 5.608, 10.143], [9.489, 6.694, 12.189], [1.177, 5.092, 6.685], [6.14, 9.698, 8.02], [0.122, 8.522, 5.84], [2.12, 9.765, 14.881], [4.744, 5.787, 8.682], [5.435, 4.437, 6.067], [9.903, 0.354, 8.938], [7.522, 5.59, 15.467], [5.652, 0.36, 5.742], [0.051, 3.935, 6.463], [2.991, 6.072, 15.646], [9.838, 3.474, 7.857], [5.275, 2.829, 10.368], [8.956, 8.503, 7.876], [1.776, 0.514, 10.432], [1.516, 9.923, 13.329], [6.272, 2.231, 9.236], [4.578, 7.365, 8.257], [5.369, 8.294, 5.988], [9.338, 4.465, 5.509], [6.708, 8.288, 12.023], [8.583, 6.984, 5.598], [2.973, 9.179, 6.73], [0.151, 2.526, 10.276], [1.333, 9.26, 6.687], [5.412, 1.902, 7.904], [1.412, 4.742, 11.115], [9.041, 8.372, 6.254], [5.72, 9.109, 13.008], [1.845, 1.586, 6.585], [8.204, 8.866, 12.372], [5.596, 4.886, 7.629], [5.174, 2.478, 11.929], [5.892, 9.949, 9.596], [3.397, 1.702, 6.176], [0.322, 8.885, 12.919], [3.217, 5.222, 8.369], [0.969, 8.95, 8.243], [6.674, 5.241, 5.368], [7.192, 8.347, 22.981], [8.125, 8.458, 17.986], [0.648, 6.608, 23.355], [5.115, 1.508, 17.638], [6.245, 8.438, 19.333], [10.741, 6.271, 17.107], [3.09, 10.104, 23.402], [5.895, 10.096, 23.351], [3.409, 4.849, 21.578], [0.689, 4.86, 21.392], [2.373, 8.414, 17.688], [9.666, 4.518, 18.918], [3.091, 6.599, 23.396], [8.664, 1.35, 21.59], [7.19, 1.347, 22.978], [8.336, 10.101, 23.408], [1.076, 5.0, 19.245], [0.695, 1.351, 21.395], [7.328, 3.107, 19.134], [0.641, 3.112, 23.346], [3.414, 1.349, 21.587], [1.961, 3.081, 19.43], [5.945, 8.341, 21.393], [8.667, 8.354, 21.597], [1.85, 10.083, 16.841], [4.899, 4.691, 17.859], [7.334, 6.375, 19.223], [5.938, 4.846, 21.385], [3.084, 3.103, 23.397], [2.407, 1.533, 16.821], [1.147, 5.033, 15.856], [7.308, 10.337, 19.263], [6.156, 4.779, 19.33], [0.697, 8.365, 21.402], [2.243, 4.638, 17.597], [8.661, 4.855, 21.585], [4.529, 6.598, 21.868], [8.332, 3.101, 23.396], [9.779, 6.604, 21.881], [1.941, 4.853, 22.975], [1.067, 8.437, 19.327], [5.944, 1.343, 21.39], [10.396, 3.55, 16.296], [5.894, 6.592, 23.347], [3.59, 3.032, 17.806], [7.898, 1.458, 17.103], [8.925, 6.502, 17.994], [8.985, 3.147, 17.613], [5.89, 3.099, 23.344], [4.937, 10.016, 19.809], [6.527, 6.729, 12.336], [1.947, 8.354, 22.985], [1.941, 1.353, 22.98], [4.91, 6.702, 19.778], [4.53, 10.1, 21.874], [8.337, 6.597, 23.406], [9.774, 3.104, 21.872], [8.059, 7.052, 15.924], [0.646, 10.112, 23.366], [4.525, 3.1, 21.867], [4.049, 3.349, 15.851], [10.084, 6.93, 19.632], [1.876, 10.387, 19.051], [6.099, 1.41, 19.353], [9.957, 9.823, 19.8], [7.187, 4.848, 22.973], [9.009, 10.422, 18.176], [9.783, 10.104, 21.886], [3.415, 8.352, 21.59], [4.201, 4.91, 14.667], [2.284, 3.959, 14.156], [2.123, 6.66, 19.522], [5.044, 1.08, 14.846], [3.694, 6.666, 17.784], [5.972, 5.629, 15.152], [9.738, 4.042, 12.34], [6.972, 8.451, 16.394], [6.074, 0.24, 13.569], [9.984, 1.703, 18.66], [1.179, 0.981, 13.318], [2.795, 9.645, 12.31], [1.13, 1.464, 19.511], [7.072, 10.015, 15.482], [10.474, 9.629, 17.101], [4.731, 3.01, 19.768], [2.85, 1.782, 14.533], [5.011, 3.886, 12.75], [1.944, 5.181, 12.764], [6.428, 1.634, 12.495], [5.502, 8.135, 17.458], [5.136, 5.66, 11.894], [6.235, 1.027, 16.252]]}, "run_times": ["melt and quench of 2 cells with the learned potential PET-MAD, 64 runs (164 atoms): 3,142 to 5,667 s each on 4 vCPUs (AMD EPYC).", "r²SCAN relaxation in VASP, 128 runs (164 atoms): 1,102 to 7,473 s each on 16 vCPUs (AMD EPYC, Intel Xeon).", "HSE06 single point in VASP, 4 runs (164 atoms): 1,458 to 1,995 s each on 16 vCPUs (AMD EPYC, Intel Xeon)."]}